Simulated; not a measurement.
{"material": "amorphous Hf₀.₅Ti₀.₅O₁.₄₅N₀.₃₆ on Si", "family": "amorphous insulators on silicon, germanium and other cubic channels", "design": {"channel": "Si", "host": "Hf", "guest": "Ti", "share": 0.5, "nitrogen": 0.2}, "what": "band alignment of amorphous Hf₀.₅Ti₀.₅O₁.₄₅N₀.₃₆ and Si(001), as the mean of 10 stacks", "method": "A stack is periodic, with two abrupt interfaces on Si(001), and has no native oxide, interlayer, hydrogen or fixed charge. The insulator has just enough extra anions to take the electrons of the faces' cut bonds. The insulator was melted and quenched between the faces by the learned potential PET-MAD, with every mass set to 25 u, under restraints that keep the channel whole, its back bonds free of anions, the anions apart and the film unpolarised. Then r²SCAN relaxed it for up to about eight steps at one k-point, with the channel's inner planes held, and lined up the two sides by the potentials at their atoms. The insulator's edges are medians over 6 cells of the glass alone, which PET-MAD quenched and r²SCAN relaxed. They are from PBE0 with 1/ε∞ of exact exchange, in one snapshot of PET-MAD's zero-point and 300 K vibrations. The channel's edges are HSE06's at r²SCAN's lattice, with the valence edge raised as spin–orbit coupling raises r²SCAN's. The code is our DFT code, but for the channel's lattice and spin–orbit shift and the glass's ε∞, which are VASP's. The optical permittivity is from r²SCAN in VASP.", "check_against_measurements": {"summary": "This method failed its check, against internal photoemission from one group on 12 channels and photoemission from seven groups on silicon. Between channels, a change in the insulator's conduction edge over the channel's valence edge was 0.68 eV off (root mean square), where 0.5 was allowed and predicting no change gives 0.70. A change of insulator was 0.69 eV off for electrons, against 0.64, and 0.87 for holes, against 0.92. Without silica, both were about twice as far off as predicting no change. Against internal photoemission, the conduction edges of insulators other than silica lay 0.5 eV too low on silicon, on average, and 0.5 eV too high on germanium. Barriers for holes were 0.7 eV too high on average, and Al₂O₃'s and HfO₂'s on silicon 0.9 to 2.3 eV too high. Nine of the alloy channels weren't compared, SiGe among them. The channel's gap, which the barrier for electrons subtracts, is unchecked, as are the density, the permittivity and the bonds.", "properties": {}}, "caveats": ["The potential feels no long-range field, and it sets where the ions near the interface end up, and so the interface's dipole. Melting eight pairs again in r²SCAN moved their mean barriers by up to 0.7 eV, and the standard errors leave that out.", "A stack has a gap if r²SCAN gives it over 0.3 eV at its one k-point. The others are averaged in, and the mean is unsound if they are the majority.", "By our own rule, a cell is partly crystallised if its cations' strongest Bragg peak is over half a perfect crystal's. Glassy ones have 0.15 to 0.4 of it, and some lie between.", "The hybrid's gaps of these glasses can miss those of real films by about 2 eV either way. Silica's is 9.9 eV against a measured 8.9 (Afanas'ev and Stesmans, 2000)."], "against_photoemission": "This very pair wasn't compared. In the check's Al₂Hf₂O₇ on Si, the insulator's conduction edge over the channel's valence edge is 0.76 eV below one group's measured value, and the barrier for holes is 1.77 eV above one group's measured value. In the check's HfO₂ on Si, the insulator's conduction edge over the channel's valence edge is 0.65 eV below the median of 3 series of measurements (whose values span 0.1 eV), and the barrier for holes is 1.12 eV above the median of 6 series of measurements (whose values span 0.6 eV). In the check's Hf₀.₇Si₀.₃O₂ on Si, the insulator's conduction edge over the channel's valence edge is 0.37 eV below the median of 2 series of measurements (whose values span 0.5 eV), and the barrier for holes is 1.20 eV above the median of 2 series of measurements (whose values span 0.6 eV). In the check's Hf₀.₉Si₀.₁O₂ on Si, the insulator's conduction edge over the channel's valence edge is 0.25 eV below one group's measured value, and the barrier for holes is 0.63 eV above one group's measured value. In the check's TiO₂ on Si, the barrier for holes is 1.13 eV above one group's measured value. Nitrogen moves the valence edge, and this design may miss by another amount.", "percent_of_stacks_with_a_gap": 40.0, "channel_gap_ev": 1.117, "values": {"electron_barrier_ev": null, "hole_barrier_ev": null, "insulator_gap_ev": 4.005, "density_g_cm3": 6.554, "optical_permittivity": 5.238}, "standard_errors_of_sampling": {"electron_barrier_ev": 0.069, "hole_barrier_ev": 0.09, "insulator_gap_ev": 0.078, "density_g_cm3": 0.055, "optical_permittivity": 0.047}, "standard_deviation_between_stacks_ev": 0.207, "with_the_glass_edges_from": {"r2scan": {"electron_barrier_ev": null, "hole_barrier_ev": null}, "hse06": {"electron_barrier_ev": null, "hole_barrier_ev": null}, "dielectric_dependent_pbe0_at_rest": {"electron_barrier_ev": null, "hole_barrier_ev": null}}, "partly_crystallised_but_counted_with_the_rest": {"stacks": "0 of 10", "cells_of_the_glass": "0 of 6"}, "definitions": "The barrier for holes is the channel's valence edge less the insulator's, and that for electrons is the insulator's conduction edge less the channel's. By our own rule, the glass's valence edge passes over one filled level for every 20 anions, which in oxides usually puts it 0.2 to 0.7 eV under the highest, and with nitrogen can put it further. Its conduction edge passes over up to as many empty levels that are spread over fewer than ten atoms.", "notes_on_the_results": {"why_null": "Most of this design's stacks have no gap, so charge can cross their interfaces and pin the line-up. The mean barriers are left null, as are those of each stack with no gap."}, "run_times": ["r²SCAN and HSE06 on the channel's crystal in our DFT code (8 atoms): 26 s on 16 vCPUs (Intel Xeon).", "melt, quench and vibrations of the glass with PET-MAD, 6 runs (107 atoms): 1,925 to 3,617 s each on 4 vCPUs (AMD EPYC).", "r²SCAN relaxation of the glass in our DFT code, 6 runs (107 atoms): 217 to 420 s each on 16 vCPUs (AMD EPYC).", "levels of the glass in our DFT code, once with HSE06 and twice with dielectric-dependent PBE0, 6 runs (107 atoms): 442 to 1,060 s each on 16 vCPUs (AMD EPYC, Intel Xeon).", "melt and quench of the insulator on the channel with PET-MAD, 10 runs (221 atoms): 563 to 1,511 s each on 16 vCPUs (AMD EPYC, Intel Xeon).", "r²SCAN relaxation of the stack in our DFT code, 10 runs (221 atoms): 122 to 383 s each on 16 vCPUs (AMD EPYC, Intel Xeon)."]}